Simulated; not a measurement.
{"film": "amorphous In₂O₃", "defect": "an oxygen vacancy", "method": "Plane-wave PAW DFT in VASP 6.6.1, with the potentials In_d, Ga_d_GW, Zn, O and H, at 450 eV, in a periodic amorphous cell of about 72 metal atoms, made self-consistent at the one k-point (¼, ¼, ¼). Each run begins with a rough one in PBEsol, which in a charged cell gives a BRMIX warning, as it starts from neutral atoms. Every run is a single point at a structure that r²SCAN relaxed in our DFT code, in a cell that a learned potential had quenched. A defect's structure is a minimum from a search about one site. It needn't be the lowest there, nor its charge the stable one. The cell has one defect for about 100 O, and a uniform background cancels any charge. Its O are matched to the perfect film's by the least movement, which also names any vacant site, and a distance from the defect is from the nearest of that site and its H. The O K edge is the absorption of X-rays by one O's 1s electron, in the dipole approximation, as the mean of three polarisations. The cell is made self-consistent, without spin, with a whole 1s electron or half of one taken from that O and from the cell, in the meta-GGA r²SCAN or LAK. With that density held, the empty levels are found at four special k-points. A line's energy is its level, plus the cost in total energy of the whole hole in the same functional, plus one constant for each method, which puts crystalline ZnO's highest peak at 537.6 eV, the median of seven published spectra, which span 1.1 eV. Lines are Gaussians, 1 eV wide at half height, and there are no vibrations or excitations of a second electron. Everything is for 528 to 548 eV. The edge is where the cross-section first reaches 0.25 Mb, the mean energy is weighted by it, and a peak is a maximum that stands out by 3% of the highest. An initial-state shift is the depth of r²SCAN's 1s level with no hole, less the mean in the perfect cell. For that, the levels of the half of the atoms that lie furthest from the defect are aligned with the perfect cell's. The O is the hydroxyl's, or at a vacancy the one within 4 Å whose level the vacancy changes most, up or down. It's compared with the O at the same site of the perfect film. A film's spectrum would be the mean over all its O. In, Ga and Zn count as bonded to O within 2.65, 2.35 and 2.5 Å, and to H within 2.45, 2.2 and 2.25, and H to O within 1.3. Sites with no such form, which can be most of them, give no value. Two sites that lead to one form count once, and a quantity is over those that have it in all its methods.", "film's_making": "The film is modelled by 7 cubic, periodic and stoichiometric cells of 180 atoms, with no surface and no hydrogen of their own. A learned potential cooled each from a melt, at 30 K/ps from 1,900 to 700 K, at no pressure. Most compositions were cooled more slowly, but those like this one then tend to crystallise. 5 more of this film's cells were dropped for beginning to crystallise. r²SCAN relaxed the cells to zero pressure, though a cube keeps a shear stress of about 1 GPa, and aged them: it put a vacancy (neutral, and +2) or a proton at each O, or a hydride beside each metal atom, relaxed, undid that and relaxed again, and kept any form that was over 0.04 eV lower with no O–O or metal–metal bond. A wider search can still find lower ones. A sputtered or ALD film isn't made so, and its structure may differ.", "known_errors": "At three sites in r²SCAN with a whole hole, a 3×3×3 mesh in place of the four k-points changed the cross-section by 1% on average, and moved the edge and peaks by at most 0.1 eV, though a faint peak can come or go. No larger cell was tried, and no second code has repeated a spectrum.", "lab_check": "Six measured peaks of crystalline β-Ga₂O₃, In₂O₃ and Mg(OH)₂ were compared with our nearest ones. On the scale that we had fixed beforehand, from the highest peaks of ZnO and MgO, r²SCAN's with a whole hole were 1.0 eV off on average, or 30% of the peaks' spacing, which misses our bar of 15%. That matched different peaks of MgO, so after seeing the spectra we set the scale here on ZnO alone. On it the miss is 0.5 eV (15%) with a whole hole in either functional, which is no fresh test. Half a hole does as well on the oxides, but gives no separate first peak in the hydroxide. The heights weren't checked, and we found no measured spectrum of a film like these or of a defect.", "summary_of": "O K edges", "density_g/cm³": 6.77, "cells": 7, "the change from the perfect film in the edge of the most changed O within 4 Å at charge +2, in eV": {"values": 29, "how_many_of_those_are_of_a_form_that": {"leaves a lasting rearrangement of the film": 10, "relaxes to another structure in HSE06": 1, "lies over another that a wider search found at its site": 2}, "mean": {"r²SCAN, whole hole": -0.19, "r²SCAN, half a hole": -0.21, "LAK, whole hole": -0.23}, "standard_deviation": {"r²SCAN, whole hole": 0.27, "r²SCAN, half a hole": 0.32, "LAK, whole hole": 0.29}, "least": {"r²SCAN, whole hole": -0.75, "r²SCAN, half a hole": -0.86, "LAK, whole hole": -0.85}, "most": {"r²SCAN, whole hole": 0.24, "r²SCAN, half a hole": 0.31, "LAK, whole hole": 0.22}, "mean_by_the_atom's_neighbours,_or_for_a_hydroxyl's_H_by_its_O's": {"In3 (17 values)": {"r²SCAN, whole hole": -0.18, "r²SCAN, half a hole": -0.2, "LAK, whole hole": -0.22}, "In4 (11 values)": {"r²SCAN, whole hole": -0.22, "r²SCAN, half a hole": -0.26, "LAK, whole hole": -0.27}}}, "the change from the perfect film in the edge of the most changed O within 4 Å at charge 0, in eV": {"values": 21, "how_many_of_those_are_of_a_form_that": {"is shallow in r²SCAN, and may ionise in a larger cell": 15, "relaxes to another structure in HSE06": 5, "leaves a lasting rearrangement of the film": 4}, "mean": {"r²SCAN, whole hole": -0.29, "r²SCAN, half a hole": -0.4, "LAK, whole hole": -0.31}, "standard_deviation": {"r²SCAN, whole hole": 0.3, "LAK, whole hole": 0.31}, "least": {"r²SCAN, whole hole": -0.8, "r²SCAN, half a hole": -0.98, "LAK, whole hole": -0.83}, "most": {"r²SCAN, whole hole": 0.35, "r²SCAN, half a hole": 0.2, "LAK, whole hole": 0.35}, "mean_by_the_atom's_neighbours,_or_for_a_hydroxyl's_H_by_its_O's": {"In3 (8 values)": {"r²SCAN, whole hole": -0.32, "r²SCAN, half a hole": -0.4, "LAK, whole hole": -0.33}, "In4 (13 values)": {"r²SCAN, whole hole": -0.28, "r²SCAN, half a hole": -0.4, "LAK, whole hole": -0.3}}}, "the change from the perfect film in the mean energy of the most changed O within 4 Å at charge +2, in eV": {"values": 29, "how_many_of_those_are_of_a_form_that": {"leaves a lasting rearrangement of the film": 10, "relaxes to another structure in HSE06": 1, "lies over another that a wider search found at its site": 2}, "mean": {"r²SCAN, whole hole": -0.05, "r²SCAN, half a hole": -0.12, "LAK, whole hole": -0.08}, "standard_deviation": {"r²SCAN, whole hole": 0.23, "r²SCAN, half a hole": 0.26, "LAK, whole hole": 0.23}, "least": {"r²SCAN, whole hole": -0.52, "r²SCAN, half a hole": -0.71, "LAK, whole hole": -0.54}, "most": {"r²SCAN, half a hole": 0.31, "LAK, whole hole": 0.3}, "mean_by_the_atom's_neighbours,_or_for_a_hydroxyl's_H_by_its_O's": {"In3 (17 values)": {"r²SCAN, whole hole": -0.02, "r²SCAN, half a hole": -0.09, "LAK, whole hole": -0.05}, "In4 (11 values)": {"r²SCAN, whole hole": -0.08, "r²SCAN, half a hole": -0.16, "LAK, whole hole": -0.1}}}, "the change from the perfect film in the mean energy of the most changed O within 4 Å at charge 0, in eV": {"values": 21, "how_many_of_those_are_of_a_form_that": {"is shallow in r²SCAN, and may ionise in a larger cell": 15, "relaxes to another structure in HSE06": 5, "leaves a lasting rearrangement of the film": 4}, "mean": {"r²SCAN, whole hole": -0.04, "r²SCAN, half a hole": -0.17, "LAK, whole hole": -0.04}, "standard_deviation": {"r²SCAN, whole hole": 0.21, "r²SCAN, half a hole": 0.25, "LAK, whole hole": 0.21}, "least": {"r²SCAN, whole hole": -0.38, "r²SCAN, half a hole": -0.63, "LAK, whole hole": -0.41}, "mean_by_the_atom's_neighbours,_or_for_a_hydroxyl's_H_by_its_O's": {"In3 (8 values)": {"r²SCAN, whole hole": -0.03, "r²SCAN, half a hole": -0.16, "LAK, whole hole": -0.03}, "In4 (13 values)": {"r²SCAN, whole hole": -0.05, "r²SCAN, half a hole": -0.17, "LAK, whole hole": -0.04}}}, "the edge of the most changed O within 4 Å at charge +2, in eV": {"values": 29, "how_many_of_those_are_of_a_form_that": {"leaves a lasting rearrangement of the film": 10, "relaxes to another structure in HSE06": 1, "lies over another that a wider search found at its site": 2}, "mean": {"r²SCAN, whole hole": 531.21, "r²SCAN, half a hole": 531.05, "LAK, whole hole": 531.13}, "standard_deviation": {"r²SCAN, whole hole": 0.36, "r²SCAN, half a hole": 0.4, "LAK, whole hole": 0.38}, "least": {"r²SCAN, whole hole": 530.61, "r²SCAN, half a hole": 530.34, "LAK, whole hole": 530.49}, "most": {"r²SCAN, whole hole": 532.05, "r²SCAN, half a hole": 531.99, "LAK, whole hole": 532.0}, "mean_by_the_atom's_neighbours,_or_for_a_hydroxyl's_H_by_its_O's": {"In3 (17 values)": {"r²SCAN, whole hole": 531.13, "r²SCAN, half a hole": 530.99, "LAK, whole hole": 531.05}, "In4 (11 values)": {"r²SCAN, whole hole": 531.3, "r²SCAN, half a hole": 531.11, "LAK, whole hole": 531.21}}}, "the edge of the most changed O within 4 Å at charge 0, in eV": {"values": 21, "how_many_of_those_are_of_a_form_that": {"is shallow in r²SCAN, and may ionise in a larger cell": 15, "relaxes to another structure in HSE06": 5, "leaves a lasting rearrangement of the film": 4}, "mean": {"r²SCAN, whole hole": 531.09, "r²SCAN, half a hole": 530.84, "LAK, whole hole": 531.03}, "standard_deviation": {"r²SCAN, whole hole": 0.31, "r²SCAN, half a hole": 0.32, "LAK, whole hole": 0.33}, "least": {"r²SCAN, whole hole": 530.33, "r²SCAN, half a hole": 530.04, "LAK, whole hole": 530.27}, "mean_by_the_atom's_neighbours,_or_for_a_hydroxyl's_H_by_its_O's": {"In3 (8 values)": {"r²SCAN, whole hole": 530.95, "r²SCAN, half a hole": 530.74, "LAK, whole hole": 530.88}, "In4 (13 values)": {"r²SCAN, whole hole": 531.18, "r²SCAN, half a hole": 530.91, "LAK, whole hole": 531.11}}}, "the mean energy of the most changed O within 4 Å at charge +2, in eV": {"values": 29, "how_many_of_those_are_of_a_form_that": {"leaves a lasting rearrangement of the film": 10, "relaxes to another structure in HSE06": 1, "lies over another that a wider search found at its site": 2}, "mean": {"r²SCAN, whole hole": 538.16, "r²SCAN, half a hole": 538.21, "LAK, whole hole": 538.12}, "standard_deviation": {"r²SCAN, whole hole": 0.23, "r²SCAN, half a hole": 0.25, "LAK, whole hole": 0.23}, "least": {"r²SCAN, whole hole": 537.78, "r²SCAN, half a hole": 537.69, "LAK, whole hole": 537.75}, "most": {"r²SCAN, whole hole": 538.72, "r²SCAN, half a hole": 538.78, "LAK, whole hole": 538.66}, "mean_by_the_atom's_neighbours,_or_for_a_hydroxyl's_H_by_its_O's": {"In3 (17 values)": {"r²SCAN, whole hole": 538.23, "r²SCAN, half a hole": 538.27, "LAK, whole hole": 538.17}, "In4 (11 values)": {"r²SCAN, whole hole": 538.07, "r²SCAN, half a hole": 538.12, "LAK, whole hole": 538.06}}}, "the mean energy of the most changed O within 4 Å at charge 0, in eV": {"values": 21, "how_many_of_those_are_of_a_form_that": {"is shallow in r²SCAN, and may ionise in a larger cell": 15, "relaxes to another structure in HSE06": 5, "leaves a lasting rearrangement of the film": 4}, "mean": {"r²SCAN, whole hole": 538.14, "r²SCAN, half a hole": 538.14, "LAK, whole hole": 538.14}, "standard_deviation": {"r²SCAN, whole hole": 0.25, "r²SCAN, half a hole": 0.28, "LAK, whole hole": 0.25}, "mean_by_the_atom's_neighbours,_or_for_a_hydroxyl's_H_by_its_O's": {"In3 (8 values)": {"r²SCAN, whole hole": 538.2, "r²SCAN, half a hole": 538.2, "LAK, whole hole": 538.18}, "In4 (13 values)": {"r²SCAN, whole hole": 538.11, "r²SCAN, half a hole": 538.11, "LAK, whole hole": 538.11}}}}